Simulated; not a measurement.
{"formula": "K4Cr2O7", "space_group": "C2", "property": "orbital make-up of the electronic states", "method": {"name": "r²SCAN+U (U = 1 eV on Cr), with Löwdin's projections of the states", "program": "our DFT code", "known_error": "In our tests on eleven compounds of Cr to Ni, VASP's U, which acts on other orbitals than our DFT code's, gave the d states 1 to 9 points more of the valence edge, in one made the lowest empty state another band's, and moved the d states' centre up by up to 0.4 eV and the anion's p down by up to 0.6 in the five where those were compared, while another choice of orbitals often changes a share by 10 to 60% of itself."}, "notes": ["Our DFT code projects the states on free atoms' orbitals, made orthogonal by Löwdin's method, and our own script averages over energy, so counts and shares are approximate.", "A shell's centre is the mean energy of the middle 80% of its filled states, over all its element's atoms, and its marks are the means around their 10% and 90% points. Its count includes its share of the bonds, so a formally empty shell has one too.", "What a shell has below the lowest energy that is counted, as in the 2s bands of N, O and F, is left out, so its count can be short.", "Energies are from the valence-band top, and states are counted down to −12 eV, or −17 for K 3p. A shell may have gaps between its marks, so its centre is a mean and needn't be a level. Weight in a distant band can pull a mark far out, and the centre too.", "The U lowers the filled states of the shell that it acts on and raises the empty ones, so these figures depend on its size.", "The shares of the highest filled and the lowest empty state are means over any states that are degenerate with them. Those within 0.3 eV can differ, since a flatter band nearby can outweigh that state.", "The rest of the states lies in shells that aren't named, such as most elements' outer s, or in no orbital, as between the atoms. Most metals' empty p shells aren't projected on, so their neighbours' counts and shares take in part of that weight.", "The remaining notes are on the crystal's structure and ground state.", "r²SCAN+U can choose the wrong magnetic order, or give one to a crystal that really has none.", "With a U, an order of the d orbitals can distort a crystal far more than it really does."], "caution": "The crystal's structure or ground state is in some doubt; see the notes after the results.", "values": {"filled_shells": {"K 3p": {"electrons_per_atom": 6.0, "centre_eV": -13.64, "lower_mark_eV": -13.9, "upper_mark_eV": -13.3}, "Cr 3d": {"electrons_per_atom": 4.0, "centre_eV": -4.89, "lower_mark_eV": -6.1, "upper_mark_eV": -1.4}, "O 2p": {"electrons_per_atom": 4.9, "centre_eV": -3.89, "lower_mark_eV": -5.6, "upper_mark_eV": -2.4}}, "shares_within_0.3_eV_of_the_valence_band_top_percent": {"Cr 3d": 47, "O 2p": 47, "the rest": 6}, "shares_within_0.3_eV_of_the_conduction_band_bottom_percent": {"Cr 3d": 52, "O 2p": 41, "the rest": 7}, "shares_of_the_highest_filled_state_percent": {"O 2p": 49, "Cr 3d": 47, "the rest": 4}, "shares_of_the_lowest_empty_state_percent": {"Cr 3d": 53, "O 2p": 39, "the rest": 8}, "other_spins_edge_below_the_valence_band_top_eV": 2.23, "other_spins_edge_above_the_conduction_band_bottom_eV": 0.81, "top_and_bottom_have_opposite_spins": false}, "structure": {"cell": {"a": 10.167, "b": 6.218, "c": 7.153, "beta": 102.74}, "sites": [["K", "2a", 0, 0, 0], ["K", "2b", 0, 0.9962, 0.5], ["K", "4c", 0.1754, 0.5159, 0.704], ["Cr", "4c", 0.136, 0.5016, 0.1993], ["O", "2a", 0, 0.5437, 0], ["O", "4c", 0.0909, 0.2809, 0.3069], ["O", "4c", 0.1355, 0.7163, 0.3389], ["O", "4c", 0.2202, 0.9487, 0.8663]], "relaxed_in": "r²SCAN+U (U = 1 eV on Cr)", "starting_structure": "a guess, made by putting other elements into another crystal's structure, and relaxing or resizing it with learned potentials"}, "ground_state": {"method": "r²SCAN+U", "program": "our DFT code", "energy_above_hull_meV_per_atom": 59, "magnetic_order": "ferromagnetic", "kind_of_order_is_decided_in_this_method": false}, "notes_on_the_results": {"notes": ["The highest energy at which K 3p holds most of the states is −13.24 eV, and the next band begins 6.50 eV above that.", "The remaining notes are on the crystal's structure and ground state.", "The crystal's relaxation began in space group C2/m with 13 atoms in the primitive cell, and didn't keep that symmetry.", "The magnetic order is undecided, since the lowest states are too close to rank with confidence.", "The gap depends on the order: in r²SCAN+U and on the same k-points, another state, with opposed spins and no net moment, has a gap that is 0.10 eV wider.", "The electrons with a U may settle in several states, and this is the lowest that a search found in this cell.", "In our tests on oxides of tetravalent or pentavalent Cr, so narrow a gap in r²SCAN with a U was typically a quarter of HSE06's. So it may be several times too narrow, though the only one that we could set against measurement was too wide."]}, "run_times": {"this_property": ["Our DFT code, r²SCAN+U single point with density of states (26 atoms, 75 k-points, 480-point k-mesh for the density of states, spin-polarised): 5.9 min on 16 vCPUs (AMD EPYC)."]}}